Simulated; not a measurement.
{"formula": "MoNCl3", "space_group": "P-1", "property": "electric field gradients and quadrupole couplings", "method": {"name": "r²SCAN+rVV10", "program": "dft", "known_error": "In our tests on 74 crystals, 83 quadrupole couplings of various elements lay typically 10% from the measured ones, and within 25% four times in five, though small ones can be far off."}, "notes": ["The gradients are for atoms at rest. Vzz is the tensor's principal value of largest size. A coupling is the size of eQVzz/h, for the isotope's tabulated quadrupole moment Q (Stone, IAEA, INDC(NDS)-0833, 2021). A site's number counts its element's sites in the structure's order.", "The remaining notes are on the crystal's structure and ground state.", "The gap of a halide in r²SCAN+rVV10 is typically 25 to 35% too narrow, by our tests."], "caution": "Some of these results are doubtful; see the notes after them.", "values": {"sites": {"Mo1": {"Vzz_1e21_V_per_m2": 2.38, "asymmetry": 0.74, "isotope": "95Mo", "quadrupole_coupling_size_MHz": 1.27, "highest_NQR_line_MHz": 0.35}, "Mo2": {"Vzz_1e21_V_per_m2": -3.32, "asymmetry": 0.88, "isotope": "95Mo", "quadrupole_coupling_size_MHz": 1.76, "highest_NQR_line_MHz": 0.476}, "N1": {"Vzz_1e21_V_per_m2": -3.51, "asymmetry": 0.41, "isotope": "14N", "quadrupole_coupling_size_MHz": 1.73, "highest_NQR_line_MHz": 1.48}, "N2": {"Vzz_1e21_V_per_m2": -3.54, "asymmetry": 0.16, "isotope": "14N", "quadrupole_coupling_size_MHz": 1.75, "highest_NQR_line_MHz": 1.38}, "Cl1": {"Vzz_1e21_V_per_m2": 9.23, "asymmetry": 0.09, "Vzz_axis": "towards a neighbouring Mo", "isotope": "35Cl", "quadrupole_coupling_size_MHz": 18.2, "highest_NQR_line_MHz": 9.13}, "Cl2": {"Vzz_1e21_V_per_m2": 11.3, "asymmetry": 0.13, "Vzz_axis": "towards a neighbouring Mo", "isotope": "35Cl", "quadrupole_coupling_size_MHz": 22.4, "highest_NQR_line_MHz": 11.2}, "Cl3": {"Vzz_1e21_V_per_m2": -10.4, "asymmetry": 0.79, "Vzz_axis": "at 89° to its shortest bond (to Mo)", "isotope": "35Cl", "quadrupole_coupling_size_MHz": 20.6, "highest_NQR_line_MHz": 11.3}, "Cl4": {"Vzz_1e21_V_per_m2": 12.0, "asymmetry": 0.68, "Vzz_axis": "at 16° to its shortest bond (to Mo)", "isotope": "35Cl", "quadrupole_coupling_size_MHz": 23.7, "highest_NQR_line_MHz": 12.7}, "Cl5": {"Vzz_1e21_V_per_m2": 12.5, "asymmetry": 0.77, "Vzz_axis": "at 16° to its shortest bond (to Mo)", "isotope": "35Cl", "quadrupole_coupling_size_MHz": 24.7, "highest_NQR_line_MHz": 13.5}, "Cl6": {"Vzz_1e21_V_per_m2": 12.2, "asymmetry": 0.67, "Vzz_axis": "at 13° to its shortest bond (to Mo)", "isotope": "35Cl", "quadrupole_coupling_size_MHz": 24.0, "highest_NQR_line_MHz": 12.9}}}, "structure": {"cell": {"a": 7.739, "b": 8.116, "c": 9.103, "alpha": 98.79, "beta": 107.49, "gamma": 110.38}, "sites": [["Mo", "2i", 0.0167, 0.0608, 0.228], ["Mo", "2i", 0.1339, 0.3611, 0.6324], ["N", "2i", 0.0654, 0.2177, 0.3942], ["N", "2i", 0.0633, 0.1723, 0.692], ["Cl", "2i", 0.0794, 0.2371, 0.0559], ["Cl", "2i", 0.1928, 0.6519, 0.4824], ["Cl", "2i", 0.2261, 0.5831, 0.8602], ["Cl", "2i", 0.3157, 0.037, 0.2959], ["Cl", "2i", 0.324, 0.0464, 0.8838], ["Cl", "2i", 0.451, 0.403, 0.6611]], "relaxed_in": "r²SCAN+rVV10", "starting_structure": "a measured one from the Crystallography Open Database"}, "ground_state": {"method": "r²SCAN+rVV10", "program": "dft", "energy_above_hull_meV_per_atom": 123, "magnetic_order": "none"}, "notes_on_the_results": {"notes": ["By Löwdin's projections, Cl4's p orbital along the axis of Vzz holds 1.62 electrons, and the two across it 1.83 each on average; Cl5's p orbital along the axis of Vzz holds 1.61 electrons, and the two across it 1.83 each on average; Cl6's p orbital along the axis of Vzz holds 1.62 electrons, and the two across it 1.83 each on average. These counts move charge from anions to cations, so they compare only between sites with like neighbours, and to about 0.03 electron. In our tests such counts followed large changes of a gradient, but not always those of about 10%.", "Where the asymmetry is near 1, Vzz's sign and axis say little."]}, "run_times": {"this_property": ["r²SCAN+rVV10 single point with electric field gradients (20 atoms, 80 k-points): 23 s on 16 vCPUs (AMD EPYC).", "r²SCAN+rVV10 single point (20 atoms, 80 k-points): 34 s on 16 vCPUs (AMD EPYC).", "Together these used 15 vCPU-minutes."]}}